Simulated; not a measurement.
{"step": "CH3C(O)NC* → CH3CO* + CN*", "face": "Ir(111)", "about": "Part of a network of reactions for the thermal atomic layer deposition of Ir on itself. The slab was cut from the crystal at rev-vdW-DF2's lattice (a = 3.859 Å), and is 11.1 Å thick, with its lowest 67% of atoms held. In rev-vdW-DF2's tests of this slab with Cl, CO and an adatom, a finer k-mesh than the energies' moved an energy of adsorption by up to 0.02 eV (1.0%), a wider cell (where the site was the same) by 0.05 eV (2.3%), and more held layers by 0.06 eV (2.9%), where the percentages are of those energies' mean size.", "method": "Plane-wave PAW DFT in our DFT code. rev-vdW-DF2 made the structures and vibrations, from starts that learned potentials proposed, and r²SCAN+rVV10, optB88-vdW and RPBE are single points on those structures. optB88-vdW is close kin to rev-vdW-DF2, so their agreement shows little, and RPBE has no dispersion, so it binds large fragments too weakly. A star marks what is adsorbed. Each fragment is alone in its cell on a clean face, where a film that grows is crowded and rough. Energies are electronic, with no zero-point energy unless they say so. The slab is Ir96, with its lowest 64 atoms held, in a cell of 1.03 nm² by 30 Å, with a dipole correction. Its k-mesh is 2×2 shifted for structures and 3×3 shifted for energies, which are extrapolated from a Gaussian smearing of 0.2 eV. Each energy had a search for lower electronic states. rev-vdW-DF2's also tested for a magnet, and the other methods have spin only where it found one. Wavenumbers are with the slab held still, so by the reduced mass the stretch of a bond to one of its atoms is too low, by up to about half where that atom is much the lighter. Reactants and products are each at their lowest found, and apart, from runs that aren't among those timed here. Atoms count as bonded within 1.22 times the sum of their covalent radii plus 0.1 Å, and hollows of different stacking aren't told apart.", "search": "The learned potential PET-MAD began 18 scans and 40 guesses with the bonds half made, and refined the lowest, which it also tried at 24 other places. Another learned potential climbed from 32 copies of the lowest tops. DFT tried 4 of the lowest paths, and a lower one may exist. Moves between sites and conformers are taken to be faster than the step. One calculator jumped between all these structures, which is the likely cause of any warning on its trajectory's energy.", "known_errors": ["Against 15 barriers of small molecules on Ru, Rh, Ir and NiAl, derived from measurements (three are those of functionals that match molecular beams, one of them RPBE), the mean absolute error was 0.41 eV (46% of the mean size) in rev-vdW-DF2, 0.50 (55%) in r²SCAN+rVV10, 0.35 (39%) in optB88-vdW and 0.16 (18%) in RPBE. On average rev-vdW-DF2 put the 7 from the gas 0.56 eV (77%) too low, the 5 splittings on the surface 0.29 eV (31%) too low and the 3 recombinations 0.28 eV (22%) too high. In rev-vdW-DF2, 29 differences between them of over 0.2 eV (0.87 on average) were 58% off, and 86% had the right sign. So rev-vdW-DF2 missed our pass mark (0.2 eV and 25%, with differences under 50% off and 85% right in sign). RPBE met it. Trends between faces are barely tested. No measured case had a halogen, a precursor or a large ligand, or was on Mo or a silicide.", "A random 162 steps were searched again on PET-MAD alone, about three times as hard and from another seed. In rev-vdW-DF2 its top was over 0.1 eV lower (about 14% of a typical barrier) in 24, and that much higher in 11. Only 10 of the lower ones were converged saddles that lead to the products, and those were at most 0.5 eV lower.", "As a test of the program alone, VASP made r²SCAN+rVV10 single points on the same structures for 1099 steps of smaller fragments without spin. Its barriers differed from our DFT code's by a mean 0.004 eV (0.6% of their mean size), and by at most 0.03."], "outcome": "The top is a saddle that was converged on DFT's forces, with a negative curvature along its mode. DFT relaxations from its two sides gave the structures before and after it. Those could stop at 0.05 eV/Å, so either may be a shelf and no true minimum.", "top_above_the_reactants_eV": {"rev-vdW-DF2": 1.06, "r²SCAN+rVV10": 1.05, "optB88-vdW": 1.1, "RPBE": 1.35, "range": "0.30 eV, 26% of their mean size (0.05 eV without RPBE)"}, "reaction_energy_eV": {"rev-vdW-DF2": 0.36, "r²SCAN+rVV10": 0.21, "optB88-vdW": 0.3, "RPBE": 0.4, "range": "0.19 eV, 60% of their mean size (0.15 eV without RPBE)", "signs": "agree"}, "rates": {"about": "By transition-state theory, at kT/h over the highest in free energy of the top and the two sides, with no tunnelling, diffusion or count of equivalent paths. Where two fragments meet, a constant is per site, and is to be multiplied by both coverages. The adsorbate's atoms vibrate harmonically on a rigid slab, with imaginary modes and those under 50 cm⁻¹ raised to that, which understates the entropy of what is loosely bound.", "°C": [200, 300, 400], "forward": {"rev-vdW-DF2_zero_point_change_to_the_top_eV": -0.07, "rev-vdW-DF2_prefactor_over_the_top_at_300_°C_per_s": "9.1e+11", "log10_rate_constant_per_s": {"rev-vdW-DF2": [1.3, 3.2, 4.6], "r²SCAN+rVV10": [1.5, 3.4, 4.7], "optB88-vdW": [1.0, 2.9, 4.3], "RPBE": [-1.7, 0.7, 2.4], "range": [3.2, 2.7, 2.3], "range_without_RPBE": [0.5, 0.5, 0.4]}}, "backward": {"rev-vdW-DF2_zero_point_change_to_the_top_eV": -0.01, "rev-vdW-DF2_prefactor_over_the_top_at_300_°C_per_s": "1.5e+11", "log10_rate_constant_per_s": {"rev-vdW-DF2": [3.7, 5.0, 5.9], "r²SCAN+rVV10": [2.3, 3.8, 4.9], "optB88-vdW": [2.7, 4.2, 5.2], "RPBE": [1.2, 2.9, 4.1], "range": [2.5, 2.1, 1.8], "range_without_RPBE": [1.4, 1.2, 1.0]}}}, "in_rev-vdW-DF2": {"apart": {"CH3C(O)NC*": "C to 3 Ir; O to 1 Ir", "CH3CO*": "C to 1 Ir; O to 1 Ir", "CN*": "C to 2 Ir; N to 1 Ir"}, "along_the_path": {"before": {"eV_against_the_top_on_the_structures_mesh": -0.12, "parting_N2–C3_Å": 1.5, "bonded": "C to 3 Ir; N to 1 Ir; C to 1 Ir; O to 1 Ir"}, "top": {"eV_against_the_top_on_the_structures_mesh": 0.0, "parting_N2–C3_Å": 1.83, "bonded": "C to 3 Ir; N to 1 Ir; C to 1 Ir; O to 1 Ir"}, "after": {"eV_against_the_top_on_the_structures_mesh": -0.61, "parting_N2–C3_Å": 2.94, "bonded": "C to 3 Ir; N to 1 Ir; C to 1 Ir; O to 1 Ir"}}, "at_the_top": {"bonds_to_the_slab_Å": {"C1–Ir(s)": [2.0, 2.13, 2.14], "N2–Ir(s)": [2.16], "C3–Ir(s)": [2.12], "O8–Ir(s)": [2.09]}, "own_bonds_Å": {"C1–N2": 1.29, "N2–C3": 1.83, "C3–C4": 1.5, "C4–H5": 1.1, "C4–H6": 1.1, "C4–H7": 1.1, "C3–O8": 1.31}, "bader_charge_e": -0.8, "bader_charges_e": {"C1": 0.28, "N2": -0.93, "C3": 0.7, "C4": 0.05, "H5": 0.03, "H6": 0.04, "H7": 0.04, "O8": -1.0}, "work_function_eV": {"clean": 5.75, "with_it": 5.5}, "d_band_centre_of_the_bonded_atoms_when_clean_eV": -2.13, "largest_move_of_a_slab_atom_Å": 0.13, "wavenumbers_cm-1": "363i 147 152 209 230 269 340 363 378 453 468 516 591 909 974 1051 1208 1333 1334 1410 1414 2940 3014 3045", "structure_Å": "C1 0.00 0.00 1.33; N2 -0.88 -0.66 2.02; C3 -0.84 -2.49 2.03; C4 -0.02 -2.82 3.25; H5 0.97 -2.35 3.19; H6 0.10 -3.91 3.31; H7 -0.55 -2.46 4.15; O8 -2.09 -2.85 2.05; Ir(s) -1.53 -0.57 -0.04; Ir(s) 1.39 -0.64 0.05; Ir(s) -0.07 1.76 0.13; Ir(s) -0.06 -2.96 0.11; Ir(s) -2.80 -2.98 0.09"}}, "run_times": ["a search for a fragment's poses with the learned potential PET-MAD (104 atoms): 754 s on 16 vCPUs (AMD EPYC).", "a search for a step's saddles with the learned potential PET-MAD (104 atoms): 2,330 s on 16 vCPUs (AMD EPYC).", "rev-vdW-DF2 search for a saddle and its ends in our DFT code, with the learned potential PET-MAD choosing the steps, 2 runs (104 atoms): 965 to 1,143 s each on 16 vCPUs (AMD EPYC).", "rev-vdW-DF2 relaxation of a slab in our DFT code (96 atoms): 58 s on 16 vCPUs (AMD EPYC).", "rev-vdW-DF2 single point on a slab in our DFT code, with a search for lower electronic states, 3 runs (96 to 104 atoms): 37 to 511 s each on 16 vCPUs (AMD EPYC).", "r²SCAN+rVV10 single point on a slab in our DFT code, with a search for lower electronic states, 2 runs (96 to 104 atoms): 276 to 323 s each on 16 vCPUs (AMD EPYC).", "optB88-vdW single point on a slab in our DFT code, with a search for lower electronic states, 2 runs (96 to 104 atoms): 70 to 150 s each on 16 vCPUs (AMD EPYC, Intel Xeon).", "RPBE single point on a slab in our DFT code, with a search for lower electronic states, 2 runs (96 to 104 atoms): 52 to 204 s each on 16 vCPUs (AMD EPYC, Intel Xeon).", "searches for saddles and their ends with a learned potential, and not DFT (104 atoms): 23 s on one shared H100.", "rev-vdW-DF2 force constants of an adsorbate by finite differences in our DFT code, 2 runs (104 atoms): 787 to 931 s each on 16 vCPUs (AMD EPYC, Intel Xeon)."]}